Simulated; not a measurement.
{"formula": "Ti8PdZn3", "space_group": "P4/mmm", "property": "electric field gradients and quadrupole couplings", "method": {"name": "r²SCAN", "program": "our DFT code", "known_error": "In our tests on 74 crystals, 83 quadrupole couplings of various elements lay typically 10% from the measured ones, and within 25% four times in five, though small ones can be far off."}, "notes": ["The gradients are for atoms at rest. Vzz is the tensor's principal value of largest size. A coupling is the size of eQVzz/h, for the isotope's tabulated quadrupole moment Q (Stone, IAEA, INDC(NDS)-0833, 2021). A site's number counts its element's sites in the structure's order.", "The gradient at Pd is what is left of large parts that cancel. In our repeats of gradients over 0.3 × 10²¹ V/m² that passed our other checks, our DFT code's and VASP's sizes differed by over a quarter at 3 of 36 sites of Pd and 12 of 55 of Pt."], "caution": "Some of these results are doubtful; see the notes after them.", "values": {"sites": {"Ti1": {"Vzz_1e21_V_per_m2": 1.52, "asymmetry": 0.0, "isotope": "49Ti", "quadrupole_coupling_size_MHz": 9.11, "highest_NQR_line_MHz": 1.95}, "Ti2": {"Vzz_1e21_V_per_m2": 0.98, "asymmetry": 0.0, "isotope": "49Ti", "quadrupole_coupling_size_MHz": 5.85, "highest_NQR_line_MHz": 1.25}, "Ti3": {"Vzz_1e21_V_per_m2": 0.78, "asymmetry": 0.0, "isotope": "49Ti", "quadrupole_coupling_size_MHz": 4.65, "highest_NQR_line_MHz": 0.997}, "Ti4": {"Vzz_1e21_V_per_m2": 0.71, "asymmetry": 0.0, "isotope": "49Ti", "quadrupole_coupling_size_MHz": 4.23, "highest_NQR_line_MHz": 0.906}, "Pd": {"Vzz_1e21_V_per_m2": -7.76, "asymmetry": 0.0, "isotope": "105Pd", "quadrupole_coupling_size_MHz": 124, "highest_NQR_line_MHz": 37.1}, "Zn1": {"Vzz_1e21_V_per_m2": -1.47, "asymmetry": 0.0, "Vzz_axis": "along c", "isotope": "67Zn", "quadrupole_coupling_size_MHz": 4.33, "highest_NQR_line_MHz": 1.3}, "Zn2": {"Vzz_1e21_V_per_m2": -1.5, "asymmetry": 0.0, "Vzz_axis": "along c", "isotope": "67Zn", "quadrupole_coupling_size_MHz": 4.43, "highest_NQR_line_MHz": 1.33}}}, "structure": {"cell": {"a": 3.044, "c": 20.775}, "sites": [["Ti", "2g", 0, 0, 0.1672], ["Ti", "2g", 0, 0, 0.3308], ["Ti", "2h", 0.5, 0.5, 0.0816], ["Ti", "2h", 0.5, 0.5, 0.4177], ["Pd", "1a", 0, 0, 0], ["Zn", "1b", 0, 0, 0.5], ["Zn", "2h", 0.5, 0.5, 0.2487]], "relaxed_in": "r²SCAN", "starting_structure": "a guess, made by putting other elements into another crystal's structure, and relaxing or resizing it with learned potentials"}, "ground_state": {"method": "r²SCAN", "program": "our DFT code", "energy_above_hull_meV_per_atom": 0, "magnetic_order": "none"}, "notes_on_the_results": {"notes": ["At Ti1, Ti2, Ti3, Ti4 and Pd, a coarser mesh of k-points may change the gradient by up to a quarter, or by 0.04 × 10²¹ V/m² where it is small."]}, "run_times": {"this_property": ["Our DFT code, r²SCAN single point with electric field gradients (12 atoms, 968 k-points): 23 s on 16 vCPUs (AMD EPYC).", "Our DFT code, r²SCAN single point with electric field gradients (12 atoms, 512 k-points): 27 s on 4 vCPUs (AMD EPYC).", "Together these used 7.9 vCPU-minutes."]}}